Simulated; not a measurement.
{"material": "LaScO₃/LaIn₀.₅Lu₀.₅O₃ on LaIn₀.₅Lu₀.₅O₃(001)", "family": "junctions of perovskite oxides", "design": {"substrate": "LaIn0.5Lu0.5O3", "face": "001", "first": "LaScO3", "second": "LaIn0.5Lu0.5O3"}, "junction": "LaScO₃/LaIn₀.₅Lu₀.₅O₃ on LaIn₀.₅Lu₀.₅O₃(001)", "structure": "perovskite", "substrate": "LaIn₀.₅Lu₀.₅O₃", "face": "(001)", "method": {"program": "dft", "version": "0.2.0 for most permittivities and relaxations of superlattices", "settings": "PAW at 520 eV. Each layer is relaxed in r²SCAN as a strained bulk crystal. Its band edges are those of a dielectric-dependent hybrid, which is PBE0 with its share of exact exchange set once to the inverse of the layer's electronic permittivity in r²SCAN. r²SCAN adds the shifts from a finer k-mesh and from spin–orbit coupling. The potentials at the atoms of an r²SCAN superlattice line up the two layers, whose middles are held while the interfaces relax, and the barriers are the mean of its two interfaces'."}, "check_against_measurements": {"summary": "The barrier for holes was compared with five measured junctions (Schafranek et al., 2011; Treske et al., 2015; Baniecki et al., 2017; Kim et al., 2019; Hoffmann et al., 2026), which are too few for a verdict. Two of the five are photoemission values that their authors think 0.3 and 0.4 eV too small, and two more junctions were left out since laboratories disagree. Its mean error was 0.58 eV in a value, more than the measured values' mean size of 0.34 eV, and 0.43 eV in a change between two junctions, which beats predicting no change (0.73 eV) only through one of the five. Two barriers calculated as 1.1 eV were measured as 0.16 and 0.30 eV, and one calculated as −0.54 eV as 0.15 eV. HSE06, which hadn't been chosen beforehand, did better on the same five, with 0.37 eV in a value and 0.16 eV in a change. The barrier for electrons did worse than predicting no change, with a mean error of 1.2 eV on six junctions, whose values were derived from valence offsets and gaps, or from tunnelling fits that their authors call underestimates (Kim et al., 2017 and 2019; Cho et al., 2021). Alloys and the gaps are unchecked.", "properties": {"barrier for holes": {"bar": "missed, with too few cases, an error in a change of 0.43 eV, against a bar of 0.35 and 0.73 for predicting no change, and an error in a value of 0.58 eV, against a bar of 0.17", "least_change_taken_as_resolved": "0.75 eV"}}, "failed": {"barrier for electrons": "an error in a change of 0.83 eV, against a bar of 0.13 and 0.27 for predicting no change"}}, "warnings": "An alloy is one small ordered cell, the interfaces are undoped, and the atoms don't vibrate. Whether a layer could be grown, or would relax its strain, separate or take another structure, is untested. Each bulk layer keeps a centre of inversion, so a ferroelectric is calculated unpolarised. The superlattice's free planes can polarise. In five junctions with a titanate, barring their moves in the plane changed the r²SCAN line-up by up to 0.05 eV. Relaxed in the DFT code's r²SCAN, eleven alloys' lattice constants lay from 0.1% below to 0.8% above the interpolated ones, so an alloy's strains can be out by that much. Two B cations in equal amounts are in rock-salt order, whose gap may be far from a random alloy's. The layers share an AO plane at one interface and a BO₂ plane at the other, and the barriers are the mean of the two. Those planes leave no charge even where the cations' valences differ, so any electron gas is left out.", "definitions": "The barrier for electrons is the second layer's conduction edge less the first's, and that for holes is the first's valence edge less the second's. Of the four methods, the last is the result, and the only one that the check against measurements speaks of. The substrate only sets the lattice in the plane. Strain is positive under tension, against a lattice that in an alloy is interpolated linearly between calculated ones.", "barriers_from_the_first_layer_into_the_second_eV": {"r²SCAN": {"electrons": 0.404, "holes": -0.328}, "HSE06": {"electrons": 0.014, "holes": -0.159}, "dielectric-dependent hybrid": {"electrons": 0.065, "holes": -0.103}, "that hybrid with spin–orbit coupling": {"electrons": 0.062, "holes": -0.21}}, "calculated_alignment": "between straddling and staggered, as one barrier is under 0.1 eV", "layers": [{"material": "LaScO₃", "is_an_ordered_model_of_an_alloy": false, "strains_along_the_cell_vectors_in_the_plane_percent": [2.51, 2.51], "principal_strains_in_the_plane_percent": [2.51, 2.51], "strain_along_the_growth_percent": -1.98, "mean_bonds_A": {"Sc–O": 2.13}, "mean_B_O_B_angles_degrees": {"in the plane": 149.8, "across the plane": 144.6}, "electronic_permittivity_r2scan": 4.63, "share_of_exact_exchange": 0.216, "orbitals_of_the_edges_r2scan": {"valence": {"O 2p": 0.976, "La 5p": 0.006, "La 5d": 0.009}, "conduction": {"O 2p": 0.02, "Sc 3d": 0.63, "La 5d": 0.094, "La 4f": 0.256}}, "gap_eV": {"r²SCAN": 4.261, "HSE06": 5.59, "dielectric-dependent hybrid": 5.988, "that hybrid with spin–orbit coupling": 5.986}, "structure_before_relaxing_A": {"symbols": ["O", "O", "O", "O", "O", "O", "O", "O", "O", "O", "O", "O", "Sc", "Sc", "Sc", "Sc", "La", "La", "La", "La"], "cell": [[5.877, 0.0, 0.0], [0.0, 5.877, 0.0], [0.0, 0.0, 7.987225]], "positions": [[1.322325, 1.616175, -0.199698], [4.260825, 1.322325, 0.199698], [1.616175, 4.554675, -0.199698], [4.554675, 4.260825, 0.199698], [0.293825, 0.0, 1.996806], [2.644675, 2.9385, 1.996806], [1.322325, 1.616175, 4.19331], [4.260825, 1.322325, 3.793915], [1.616175, 4.554675, 4.19331], [4.554675, 4.260825, 3.793915], [-0.293825, 0.0, 5.990419], [3.232325, 2.9385, 5.990419], [0.0, 0.0, 0.0], [2.9385, 2.9385, 0.0], [0.0, 0.0, 3.993613], [2.9385, 2.9385, 3.993613], [2.9385, 0.0, 1.996806], [0.0, 2.9385, 1.996806], [2.9385, 0.0, 5.990419], [0.0, 2.9385, 5.990419]]}, "structure_after_relaxing_A": {"symbols": ["O", "O", "O", "O", "O", "O", "O", "O", "O", "O", "O", "O", "Sc", "Sc", "Sc", "Sc", "La", "La", "La", "La"], "cell": [[5.877, 0.0, 0.0], [0.0, 5.877, 0.0], [0.0, 0.0, 7.946136]], "positions": [[1.206693, 1.745501, 7.534311], [4.145193, 1.192999, 0.411825], [1.731807, 4.684001, 7.534311], [4.670307, 4.131499, 0.411825], [0.598357, 0.211492, 1.986534], [2.340143, 3.149992, 1.986534], [1.206693, 1.745501, 4.384893], [4.145193, 1.192999, 3.561243], [1.731807, 4.684001, 4.384893], [4.670307, 4.131499, 3.561243], [5.278643, -0.211492, 5.959602], [3.536857, 2.727008, 5.959602], [-0.0, -0.0, 0.0], [2.9385, 2.9385, 0.0], [0.0, -0.0, 3.973068], [2.9385, 2.9385, 3.973068], [2.980819, -0.253632, 1.986534], [-0.042319, 2.684868, 1.986534], [2.896181, 0.253632, 5.959602], [0.042319, 3.192132, 5.959602]]}}, {"material": "LaIn₀.₅Lu₀.₅O₃", "is_an_ordered_model_of_an_alloy": true, "strains_along_the_cell_vectors_in_the_plane_percent": [0.0, 0.0], "principal_strains_in_the_plane_percent": [0.0, 0.0], "strain_along_the_growth_percent": 0.04, "mean_bonds_A": {"In–O": 2.18, "Lu–O": 2.2}, "warning": "The spin–orbit shift of a valence edge with Lu 4f in it is r²SCAN's, and is too large. In LaLuO₃ the DFT code gives 0.21 eV in r²SCAN, and 0.04 eV in the hybrid itself.", "mean_B_O_B_angles_degrees": {"in the plane": 144.4, "across the plane": 141.1}, "electronic_permittivity_r2scan": 4.4, "share_of_exact_exchange": 0.227, "orbitals_of_the_edges_r2scan": {"valence": {"O 2p": 0.792, "In 4d": 0.012, "Lu 4f": 0.16, "La 5p": 0.019, "La 5d": 0.01}, "conduction": {"O 2s": 0.22, "O 2p": 0.102, "In 5s": 0.15, "Lu 5s": 0.007, "Lu 6s": 0.076, "Lu 5d": 0.006, "La 5s": 0.024, "La 6s": 0.285, "La 5d": 0.006, "La 4f": 0.125}}, "gap_eV": {"r²SCAN": 4.337, "HSE06": 5.445, "dielectric-dependent hybrid": 5.95, "that hybrid with spin–orbit coupling": 5.838}, "structure_before_relaxing_A": {"symbols": ["O", "O", "O", "O", "O", "O", "O", "O", "O", "O", "O", "O", "In", "Lu", "Lu", "In", "La", "La", "La", "La"], "cell": [[5.877, 0.0, 0.0], [0.0, 5.877, 0.0], [0.0, 0.0, 8.311]], "positions": [[1.322325, 1.616175, -0.207783], [4.260825, 1.322325, 0.207783], [1.616175, 4.554675, -0.207783], [4.554675, 4.260825, 0.207783], [0.293838, 0.0, 2.07775], [2.644662, 2.9385, 2.07775], [1.322325, 1.616175, 4.363283], [4.260825, 1.322325, 3.947717], [1.616175, 4.554675, 4.363283], [4.554675, 4.260825, 3.947717], [-0.293838, 0.0, 6.23325], [3.232338, 2.9385, 6.23325], [0.0, 0.0, 0.0], [2.9385, 2.9385, 0.0], [0.0, 0.0, 4.1555], [2.9385, 2.9385, 4.1555], [2.9385, 0.0, 2.07775], [0.0, 2.9385, 2.07775], [2.9385, 0.0, 6.23325], [0.0, 2.9385, 6.23325]]}, "structure_after_relaxing_A": {"symbols": ["O", "O", "O", "O", "O", "O", "O", "O", "O", "O", "O", "O", "In", "Lu", "Lu", "In", "La", "La", "La", "La"], "cell": [[5.877, 0.0, 0.0], [0.0, 5.877, 0.0], [0.044975, 0.0, 8.314059]], "positions": [[1.195576, 1.771792, 7.817472], [4.122791, 1.163849, 0.525504], [1.799184, 4.713151, 7.788555], [4.726399, 4.105208, 0.496587], [0.694653, 0.269253, 2.068892], [2.266335, 3.207753, 2.088138], [1.206779, 1.774651, 4.682533], [4.111589, 1.166708, 3.660442], [1.810386, 4.710292, 4.653617], [4.715196, 4.102349, 3.631526], [5.227322, -0.269253, 6.245167], [3.65564, 2.669247, 6.225921], [0.0, -0.0, 0.0], [2.9385, 2.9385, 0.0], [0.022488, -0.0, 4.157029], [2.960988, 2.9385, 4.157029], [3.02296, -0.269315, 2.095661], [-0.061973, 2.669185, 2.061369], [2.899015, 0.269315, 6.218398], [0.106948, 3.207815, 6.25269]]}}], "superlattice": {"thicknesses_A": {"LaIn₀.₅Lu₀.₅O₃": 22.9, "LaScO₃": 25.8}, "atoms_held": [1, 3, 6, 8, 11, 14, 17, 20, 23, 26, 29, 31, 34, 36, 39, 42, 45, 48, 51, 53, 56, 59, 63, 66, 70, 73, 76, 79, 82, 85, 89, 92, 95, 98, 102, 105, 108, 111, 115, 118], "structure_before_relaxing_A": {"symbols": ["O", "O", "O", "O", "O", "O", "O", "O", "O", "O", "O", "O", "O", "O", "O", "O", "O", "O", "O", "O", "O", "O", "O", "O", "O", "O", "O", "O", "O", "O", "O", "O", "O", "In", "In", "In", "Lu", "Lu", "Lu", "Lu", "Lu", "In", "In", "In", "La", "La", "La", "La", "La", "La", "La", "La", "La", "La", "La", "O", "O", "O", "O", "O", "O", "O", "O", "O", "O", "O", "O", "O", "O", "O", "O", "O", "O", "O", "O", "O", "O", "O", "O", "O", "O", "O", "O", "O", "O", "O", "O", "O", "O", "O", "O", "O", "O", "O", "Sc", "Sc", "Sc", "Sc", "Sc", "Sc", "Sc", "Sc", "Sc", "Sc", "Sc", "Sc", "Sc", "La", "La", "La", "La", "La", "La", "La", "La", "La", "La", "La", "La", "La"], "cell": [[5.877, 0.0, 0.0], [0.0, 5.877, 0.0], [0.123681, 0.0, 48.688604]], "positions": [[1.274282, 1.771792, 48.192017], [1.195576, 1.771792, 7.817472], [1.240551, 1.771792, 16.131531], [4.167766, 1.163849, 8.839563], [4.212741, 1.163849, 17.153622], [1.87789, 4.713151, 48.1631], [1.799184, 4.713151, 7.788555], [1.844159, 4.713151, 16.102614], [4.771374, 4.105208, 8.810646], [4.816349, 4.105208, 17.124705], [0.694653, 0.269253, 2.068892], [0.739628, 0.269253, 10.382951], [0.784603, 0.269253, 18.69701], [2.266335, 3.207753, 2.088138], [2.31131, 3.207753, 10.402197], [2.356285, 3.207753, 18.716256], [1.206779, 1.774651, 4.682533], [1.251754, 1.774651, 12.996592], [1.296729, 1.774651, 21.310651], [4.111589, 1.166708, 3.660442], [4.156564, 1.166708, 11.974501], [4.201539, 1.166708, 20.28856], [1.810386, 4.710292, 4.653617], [1.855361, 4.710292, 12.967676], [1.900336, 4.710292, 21.281735], [4.715196, 4.102349, 3.631526], [4.760171, 4.102349, 11.945585], [4.805146, 4.102349, 20.259644], [5.227322, 5.607747, 6.245167], [5.272297, 5.607747, 14.559226], [3.65564, 2.669247, 6.225921], [3.700615, 2.669247, 14.53998], [3.74559, 2.669247, 22.854039], [-0.0, -0.0, 0.0], [0.044975, -0.0, 8.314059], [0.08995, -0.0, 16.628118], [2.983475, 2.9385, 8.314059], [3.02845, 2.9385, 16.628118], [0.022488, -0.0, 4.157029], [0.067463, -0.0, 12.471088], [0.112438, -0.0, 20.785147], [2.960988, 2.9385, 4.157029], [3.005963, 2.9385, 12.471088], [3.050938, 2.9385, 20.785147], [3.02296, 5.607685, 2.095661], [3.067935, 5.607685, 10.40972], [3.11291, 5.607685, 18.723779], [5.815027, 2.669185, 2.061369], [5.860002, 2.669185, 10.375428], [5.904977, 2.669185, 18.689487], [2.899015, 0.269315, 6.218398], [2.94399, 0.269315, 14.532457], [0.106948, 3.207815, 6.25269], [0.151923, 3.207815, 14.566749], [0.196898, 3.207815, 22.880808], [1.330374, 1.745501, 24.438371], [1.330374, 1.745501, 32.384507], [1.330374, 1.745501, 40.330643], [4.268874, 1.192999, 25.262021], [4.268874, 1.192999, 33.208157], [4.268874, 1.192999, 41.154293], [4.145193, 1.192999, 0.411825], [1.855488, 4.684001, 24.438371], [1.855488, 4.684001, 32.384507], [1.855488, 4.684001, 40.330643], [4.793988, 4.131499, 25.262021], [4.793988, 4.131499, 33.208157], [4.793988, 4.131499, 41.154293], [4.670307, 4.131499, 0.411825], [0.722038, 0.211492, 26.83673], [0.722038, 0.211492, 34.782866], [0.722038, 0.211492, 42.729002], [2.463824, 3.149992, 26.83673], [2.463824, 3.149992, 34.782866], [2.463824, 3.149992, 42.729002], [1.330374, 1.745501, 29.235089], [1.330374, 1.745501, 37.181225], [1.330374, 1.745501, 45.127361], [4.268874, 1.192999, 28.411439], [4.268874, 1.192999, 36.357575], [4.268874, 1.192999, 44.303711], [1.855488, 4.684001, 29.235089], [1.855488, 4.684001, 37.181225], [1.855488, 4.684001, 45.127361], [4.793988, 4.131499, 28.411439], [4.793988, 4.131499, 36.357575], [4.793988, 4.131499, 44.303711], [5.402324, 5.665508, 22.863662], [5.402324, 5.665508, 30.809798], [5.402324, 5.665508, 38.755934], [5.402324, 5.665508, 46.70207], [3.660538, 2.727008, 30.809798], [3.660538, 2.727008, 38.755934], [3.660538, 2.727008, 46.70207], [0.123681, -0.0, 24.850196], [0.123681, -0.0, 32.796332], [0.123681, -0.0, 40.742468], [3.062181, 2.9385, 24.850196], [3.062181, 2.9385, 32.796332], [3.062181, 2.9385, 40.742468], [2.9385, 2.9385, 0.0], [0.123681, -0.0, 28.823264], [0.123681, -0.0, 36.7694], [0.123681, -0.0, 44.715536], [3.062181, 2.9385, 28.823264], [3.062181, 2.9385, 36.7694], [3.062181, 2.9385, 44.715536], [3.1045, 5.623368, 26.83673], [3.1045, 5.623368, 34.782866], [3.1045, 5.623368, 42.729002], [0.081362, 2.684868, 26.83673], [5.958362, 2.684868, 34.782866], [5.958362, 2.684868, 42.729002], [3.019862, 0.253632, 22.863662], [3.019862, 0.253632, 30.809798], [3.019862, 0.253632, 38.755934], [3.019862, 0.253632, 46.70207], [0.166, 3.192132, 30.809798], [0.166, 3.192132, 38.755934], [0.166, 3.192132, 46.70207]]}, "structure_after_relaxing_A": {"symbols": ["O", "O", "O", "O", "O", "O", "O", "O", "O", "O", "O", "O", "O", "O", "O", "O", "O", "O", "O", "O", "O", "O", "O", "O", "O", "O", "O", "O", "O", "O", "O", "O", "O", "In", "In", "In", "Lu", "Lu", "Lu", "Lu", "Lu", "In", "In", "In", "La", "La", "La", "La", "La", "La", "La", "La", "La", "La", "La", "O", "O", "O", "O", "O", "O", "O", "O", "O", "O", "O", "O", "O", "O", "O", "O", "O", "O", "O", "O", "O", "O", "O", "O", "O", "O", "O", "O", "O", "O", "O", "O", "O", "O", "O", "O", "O", "O", "O", "Sc", "Sc", "Sc", "Sc", "Sc", "Sc", "Sc", "Sc", "Sc", "Sc", "Sc", "Sc", "Sc", "La", "La", "La", "La", "La", "La", "La", "La", "La", "La", "La", "La", "La"], "cell": [[5.877, 0.0, 0.0], [0.0, 5.877, 0.0], [0.123681, 0.0, 48.688604]], "positions": [[1.339812, 1.79583, 48.284615], [1.195576, 1.771792, 7.817472], [1.242509, 1.772066, 16.129804], [4.167766, 1.163849, 8.839563], [4.215477, 1.168571, 17.16182], [1.907809, 4.677466, 48.275778], [1.799184, 4.713151, 7.788555], [1.842432, 4.712364, 16.099427], [4.771374, 4.105208, 8.810646], [4.815017, 4.109684, 17.130167], [0.670872, 0.259499, 2.080006], [0.739628, 0.269253, 10.382951], [0.788101, 0.272199, 18.693213], [2.293924, 3.188856, 2.054319], [2.31131, 3.207753, 10.402197], [2.357308, 3.212803, 18.716319], [1.200788, 1.777665, 4.672188], [1.251754, 1.774651, 12.996592], [1.285958, 1.788235, 21.300793], [4.099193, 1.154557, 3.654057], [4.156564, 1.166708, 11.974501], [4.198875, 1.167065, 20.309094], [1.809412, 4.70683, 4.634653], [1.855361, 4.710292, 12.967676], [1.914375, 4.727119, 21.277817], [4.719106, 4.095602, 3.618199], [4.760171, 4.102349, 11.945585], [4.813815, 4.096777, 20.272036], [5.223957, 5.60604, 6.245446], [5.272297, 5.607747, 14.559226], [3.652997, 2.667669, 6.219769], [3.700615, 2.669247, 14.53998], [3.70222, 2.703397, 22.859992], [0.015067, 0.008145, 0.048162], [0.044975, 0.0, 8.314059], [0.090493, 0.001805, 16.627796], [2.983475, 2.9385, 8.314059], [3.028886, 2.941346, 16.628604], [0.010362, 0.001426, 4.15997], [0.067463, 0.0, 12.471088], [0.123134, -0.001695, 20.781124], [2.963149, 2.932662, 4.141223], [3.005963, 2.9385, 12.471088], [3.043192, 2.94507, 20.784148], [3.014972, 5.598981, 2.067212], [3.067935, 5.607685, 10.40972], [3.115901, 5.612027, 18.732192], [5.823743, 2.684571, 2.041537], [5.860002, 2.669185, 10.375428], [5.904999, 2.670536, 18.693298], [2.893727, 0.267935, 6.208869], [2.94399, 0.269315, 14.532457], [0.10591, 3.204912, 6.248912], [0.151923, 3.207815, 14.566749], [0.182172, 3.187869, 22.880869], [1.339, 1.733327, 24.43575], [1.330374, 1.745501, 32.384507], [1.331237, 1.747047, 40.332188], [4.277605, 1.19865, 25.273093], [4.268874, 1.192999, 33.208157], [4.270071, 1.194201, 41.156485], [4.105647, 1.214924, 0.500776], [1.848216, 4.672754, 24.430395], [1.855488, 4.684001, 32.384507], [1.856302, 4.684622, 40.333853], [4.788535, 4.132009, 25.281283], [4.793988, 4.131499, 33.208157], [4.795388, 4.133442, 41.157811], [4.664641, 4.10513, 0.48074], [0.720814, 0.205241, 26.836357], [0.722038, 0.211492, 34.782866], [0.72477, 0.215548, 42.73312], [2.46539, 3.146053, 26.834252], [2.463824, 3.149992, 34.782866], [2.468199, 3.15131, 42.737774], [1.327798, 1.745181, 29.2324], [1.330374, 1.745501, 37.181225], [1.335976, 1.74784, 45.141098], [4.266883, 1.1885, 28.414648], [4.268874, 1.192999, 36.357575], [4.277132, 1.204823, 44.304581], [1.856972, 4.68326, 29.233151], [1.855488, 4.684001, 37.181225], [1.857949, 4.688948, 45.133041], [4.795208, 4.126812, 28.417784], [4.793988, 4.131499, 36.357575], [4.793854, 4.140765, 44.307066], [5.360074, 5.633106, 22.87003], [5.403222, 5.664649, 30.810643], [5.402324, 5.665508, 38.755934], [5.384849, 5.659217, 46.697272], [3.658872, 2.72522, 30.810151], [3.660538, 2.727008, 38.755934], [3.672769, 2.721054, 46.728259], [0.112353, -0.007042, 24.84986], [0.123681, 0.0, 32.796332], [0.124942, 0.002377, 40.744369], [3.071744, 2.94117, 24.847018], [3.062181, 2.9385, 32.796332], [3.062729, 2.939546, 40.746593], [2.934836, 2.938881, 0.04751], [0.123104, -0.004138, 28.823118], [0.123681, 0.0, 36.7694], [0.126643, 0.007032, 44.71735], [3.061662, 2.936602, 28.822482], [3.062181, 2.9385, 36.7694], [3.07033, 2.943048, 44.730823], [3.102007, 5.622616, 26.838977], [3.1045, 5.623368, 34.782866], [3.108318, 5.625873, 42.734494], [0.081893, 2.679466, 26.842974], [5.958362, 2.684868, 34.782866], [5.960123, 2.690844, 42.734124], [3.006494, 0.272499, 22.863322], [3.02058, 0.252668, 30.809904], [3.019862, 0.253632, 38.755934], [3.01308, 0.263839, 46.711222], [0.164603, 3.190594, 30.810308], [0.166, 3.192132, 38.755934], [0.173466, 3.204741, 46.713333]]}}, "run_times": ["r²SCAN relaxation of a strained layer in the DFT code, 4 runs (20 atoms): 53 to 81 s each on 16 vCPUs (AMD EPYC, Intel Xeon).", "r²SCAN bands and permittivity of a strained layer in the DFT code, 2 runs (20 atoms): 82 to 184 s each on 16 vCPUs (Intel Xeon).", "r²SCAN, HSE06, dielectric-dependent hybrid and spin–orbit levels of a strained layer in the DFT code, 2 runs (20 atoms): 120 to 234 s each on 16 vCPUs (AMD EPYC).", "r²SCAN relaxation of the superlattice (120 atoms): 229 s on 16 vCPUs (AMD EPYC)."]}